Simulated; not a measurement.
{"formula": "InSb2Se4Cl", "space_group": "C2/m", "property": "relaxed structure and formation energy", "method": {"name": "r²SCAN+rVV10", "program": "dft", "known_error": "On layered crystals in our tests, it missed measured formation enthalpies by 0.08 eV per atom and volumes by 1.9% on average. Its competing phases and elements may have used any of our builds. Put on one zero, their energies agreed within 0.13 meV per atom in nine of ten, but about one magnetic run in fifty ended in another state."}, "notes": ["A learned potential took the relaxation's first steps, and DFT finished it. No distortion of lower symmetry was looked for, except any that an order of spins or orbitals brings, so the crystal may be unstable against one.", "The values with spin–orbit coupling rest on a further run, with no atom moved. All the others leave it out.", "The hull is built from a list of measured and predicted phases of these elements, in the same method. Most of those were relaxed by a learned potential and then loosely by DFT, which in a few left the potential's cell as it was.", "A label such as Sb1 counts that element's sites, in the structure's order.", "The formation energy is relative to fcc In, rhombohedral Sb, trigonal Se and Cl₂ molecules.", "Our list of phases has no other structure of this formula, so none was compared.", "The gap in r²SCAN+rVV10 is typically 20 to 30% too narrow, by our tests."], "structure": {"cell": {"a": 20.765, "b": 3.984, "c": 11.861, "beta": 117.77}, "sites": [["In", "4i", 0.1636, 0, 0.4449], ["Sb", "4i", 0.2018, 0, 0.0926], ["Sb", "4i", 0.451, 0, 0.2277], ["Se", "4i", 0.0385, 0, 0.2235], ["Se", "4i", 0.1811, 0, 0.8568], ["Se", "4i", 0.2884, 0, 0.6572], ["Se", "4i", 0.4042, 0, 0.9813], ["Cl", "4i", 0.3903, 0, 0.4684]], "relaxed_in": "r²SCAN+rVV10", "before_relaxation": {"source": "a guess, made by putting other elements into another crystal's structure, and relaxing or resizing it with learned potentials", "space_group": "C2/m", "cell": {"a": 21.084, "b": 4.004, "c": 12.161, "beta": 118.38}, "sites": [["In", "4i", 0.1648, 0, 0.4418], ["Sb", "4i", 0.2033, 0, 0.0903], ["Sb", "4i", 0.4528, 0, 0.2237], ["Se", "4i", 0.0387, 0, 0.2208], ["Se", "4i", 0.1814, 0, 0.8602], ["Se", "4i", 0.2876, 0, 0.6555], ["Se", "4i", 0.4021, 0, 0.9804], ["Cl", "4i", 0.3901, 0, 0.4775]]}}, "values": {"formation_energy_eV_per_atom": -0.572, "energy_above_hull_meV_per_atom": 0, "cohesive_energy_eV_per_atom": 3.12, "band_gap_eV": 1.26, "gap_is_direct": false, "least_direct_gap_eV": 1.37, "density_g_per_cm3": 5.43, "volume_Å3_per_atom": 27.13, "magnetic_order": "none", "formation_energy_with_spin_orbit_eV_per_atom": -0.566, "band_gap_with_spin_orbit_eV": 1.2, "least_direct_gap_with_spin_orbit_eV": 1.3, "dimensions_of_bonding": 2, "is_polar": false, "nearest_neighbours_Å": {"Sb–Se": 2.62, "In–Se": 2.64, "In–Cl": 2.71}, "neighbours": {"In": "4 Se (1 at 2.64, 1 at 2.70 and 2 at 2.75 Å) and 2 Cl at 2.71 Å [InSe₄Cl₂ octahedron, angles 86 to 95°]", "Sb1": "5 Se (1 at 2.62, 2 at 2.79 and 2 at 2.98 Å) [SbSe₅ square pyramid; 2 more Se at 3.50 Å]", "Sb2": "5 Se (1 at 2.62, 2 at 2.71 and 2 at 3.15 Å)", "Se1": "1 In at 2.70 Å and 2 Sb at 2.71 Å", "Se2": "5 Sb (1 at 2.62, 2 at 2.98 and 2 at 3.15 Å)", "Se3": "3 In (1 at 2.64 and 2 at 2.75 Å)", "Se4": "3 Sb (1 at 2.62 and 2 at 2.79 Å)", "Cl": "2 In at 2.71 Å (95° apart)"}, "shortest_distances_of_other_pairs_Å": {"In–In": 3.77, "Sb–Sb": 3.98}, "lowest_mixture_of_other_formulas": [{"formula": "Sb2Se3", "space_group": "Pnma", "share_of_atoms": 0.625, "formation_energy_eV_per_atom": -0.289, "structure_is_from": "the Materials Project"}, {"formula": "InSeCl", "space_group": "P2_1/c", "share_of_atoms": 0.375, "formation_energy_eV_per_atom": -1.045, "structure_is_from": "Alexandria"}], "energy_above_that_mixture_meV_per_atom": 0}, "notes_on_the_results": {"notes": ["Through its 4 Se and 2 Cl, In shares edges with 4 In, and corners with 2 Sb. Through its 5 Se, Sb1 shares edges with 7 Sb, and corners with 2 Sb (Sb–Se–Sb 174°). Through its 5 Se, Sb2 shares edges with 5 Sb, and corners with 2 In and 2 Sb (Sb–Se–Sb 174°).", "The strongest bonds, judged by their lengths, form layers, and the shortest contact between those is Se–Se at 3.46 Å.", "No moments survive from a start with parallel spins.", "The band gap is indirect, from a point near k = (0.5, 0, 0) to a point near k = (0.66, 0, −0.5). At their nearest, the two edges' k-points lie 0.28 Å⁻¹ apart. The least direct gap lies at a point near k = (0.65, 0, −0.48). Here k is in the reciprocal axes of the conventional cell."]}, "run_times": {"relaxation_and_ground_state": ["The learned potential PET-MAD, first guess at the structure, which DFT may not use (16 atoms): 13 s on 4 vCPUs (Intel Xeon).", "r²SCAN+rVV10 single point (16 atoms, 24 k-points, spin-polarised): 8 s on 16 vCPUs (Intel Xeon).", "r²SCAN+rVV10 single point (16 atoms, 24 k-points): 16 s on 4 vCPUs (Intel Xeon).", "r²SCAN+rVV10 relaxation, 2 runs (16 atoms): 16 s (24 k-points, 11 steps) and 56 s (90 k-points, 5 steps) on 16 vCPUs (Intel Xeon).", "r²SCAN+rVV10 single point with band energies, 2 runs (16 atoms, 24 k-points): 12 s (bands at 33 k-points) and 28 s (bands at 64 k-points) on 16 vCPUs (Intel Xeon).", "r²SCAN+rVV10 single point with band energies, 2 runs (16 atoms, 24 k-points, bands at 11 k-points): 23 to 36 s each on 4 vCPUs (Intel Xeon).", "r²SCAN+rVV10+SOC single point with band energies (16 atoms, 24 k-points, bands at 13 k-points): 37 s on 16 vCPUs (Intel Xeon).", "Together these used 48 vCPU-minutes."]}}